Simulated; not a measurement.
{"formula": "Cr6Rh5Ir", "space_group": "Immm", "property": "Mössbauer parameters", "of": {"nucleus": "193Ir"}, "method": {"name": "r²SCAN", "program": "dft", "known_error": "These runs use the DFT code's usual PAW data, as the ground state did."}, "notes": ["The hyperfine field rests on the calculated magnetic order, leaves out its orbital and dipolar parts, which can be as large, and isn't given as a value. It has hardly been tested at this nucleus, and may be several times off.", "Spin–orbit coupling is left out, which can move the gradients at and beside Ir. In our tests it moved some heavy elements' by next to nothing, and Bi's in Bi₂Se₃ by over half.", "The gradients are those of the magnetic state, whose order, uneven filling of the orbitals or slight distortion can give a site a gradient or an asymmetry that the structure's symmetry forbids.", "The remaining notes are on the crystal's structure and ground state.", "r²SCAN can give a metal moments that are too large, or that the real one lacks, and can choose the wrong order.", "r²SCAN's large moments on Cr made several metals' volumes over 5% too large in our tests."], "values": {"sites": {"Ir": {"isomer_shift_mm_per_s": 1.3, "quadrupole_splitting_mm_per_s": 0.91, "Vzz_1e21_V_per_m2": 5.93, "asymmetry": 0.01, "Vzz_axis": "along b", "contact_hyperfine_field_T": null}}}, "structure": {"cell": {"a": 3.847, "b": 7.358, "c": 11.536}, "sites": [["Cr", "4g", 0, 0.2504, 0], ["Cr", "8l", 0, 0.2499, 0.3335], ["Rh", "2b", 0, 0.5, 0.5], ["Rh", "4i", 0, 0, 0.166], ["Rh", "4j", 0.5, 0, 0.333], ["Ir", "2c", 0.5, 0.5, 0]], "relaxed_in": "r²SCAN", "starting_structure": "a calculated one from the Alexandria database"}, "ground_state": {"method": "r²SCAN", "program": "dft", "energy_above_hull_meV_per_atom": null, "magnetic_order": "antiferromagnetic"}, "notes_on_the_results": {"notes": ["The parameters are for atoms at rest. Velocities are for the γ ray of 73 keV. The splitting has the sign of eQVzz, for the ground level's tabulated quadrupole moment Q of +751 mb (Stone, IAEA, INDC(NDS)-0833, 2021).", "At Ir, a coarser mesh of k-points changes the quadrupole splitting by 0.07 mm/s.", "At Ir the calculation gives a contact hyperfine field of size 1.8 T.", "By Löwdin's projections in the DFT code, Ir's d orbitals hold 7.99 electrons, and dxy + dx²−y² − (dxz + dyz)/2 − dz² is −0.03, with z along the axis of Vzz. These counts move charge from anions to cations, so they compare only between sites with like neighbours, and to about 0.03 electron. A positive imbalance makes Vzz more positive, but uneven p orbitals, which aren't counted, often outweigh it.", "The isomer shift is against Ir metal, from the density at the nucleus by a straight line that is fitted to the measured shifts of 7 sites. So few sites make the known error itself unsure, and five of them are complex ions, which we calculated in salts of our own choice.", "The remaining notes are on the crystal's structure and ground state.", "We don't give the energy above the hull, which is in doubt."]}, "run_times": {"this_property": ["r²SCAN single point with electric field gradients (24 atoms, 576 k-points, spin-polarised): 2.1 min on 16 vCPUs (Intel Xeon).", "r²SCAN single point with electric field gradients on a coarser k-mesh as a check (24 atoms, 270 k-points, spin-polarised): 93 s on 16 vCPUs (Intel Xeon).", "r²SCAN single point (24 atoms, 270 k-points, spin-polarised): 47 s on 16 vCPUs (AMD EPYC).", "Together these used 71 vCPU-minutes."]}}